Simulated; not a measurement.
{"property": "capture of carriers at a defect's level", "host": "wurtzite AlN", "formula": "AlN", "space_group": "P6_3mc", "defect": "Be on a site of Al next to Mg on a site of Al", "symbol": "Be_Al–Mg_Al", "level": "(0/-1)", "method": "Every value is calculated by DFT, and not measured, in our plane-wave PAW DFT code. Each is under its method's name: the screened hybrid HSE06; DD-r²SCAN, which is r²SCAN with a share of 1/ε∞ = 0.236 of unscreened exact exchange; the middle-range hybrid HISS; or plain r²SCAN, whose gap is too narrow. The cell has 160 sites, on r²SCAN's lattice, with one mean-value k-point and smooth cutoffs centred on 480 eV (HSE06 and HISS) and 510 eV (DD-r²SCAN and r²SCAN). Each charge's start came from a search of many sites, shapes and spins in r²SCAN and HSE06, on an earlier build. HSE06 relaxed those starts. To find two states that a downhill path joins, one charge's structure is then given the other charge and relaxed. Each method relaxed both states at those spins, and followed each along the line through the minima, with closed shells kept unpolarised. Lower electronic states were searched for at both minima's structures, and not at the other points. The points take a looser SCF tolerance than the default, which moved a test's energy by under 0.2 meV. Where the carrier leaves its orbital on the defect, the difference of the two curves is extended as a straight line. Levels have Kumagai and Oba's correction (Phys. Rev. B 89, 195205), and count from that method's own band edges. The ions beyond the cell are added, as a second vibration that a point charge displaces, to the relaxation energies, Huang–Rhys factors, light, barriers and cross-sections. Cross-sections follow Alkauskas, Yan and Van de Walle (Phys. Rev. B 90, 075202), on each method's anharmonic curves. All take HSE06's electron–phonon coupling with the bands within 26 meV of the edge, uncorrected for the cell's charge, and a point charge's Sommerfeld factor at HSE06's harmonic mean mass. That analysis is by our own code. There is no spin–orbit coupling, dispersion term, vibrational entropy or narrowing of the gap by vibrations.", "lab_check": {"result": "This kind missed most of the marks that were set before it was compared with measurements. Only its levels passed. The figures are HSE06's, mostly for Si, Ge and GaN, and no gate oxide or silicon nitride was checked.", "levels": "Passed in HSE06 and DD-r²SCAN, and missed in the other two. 55 of 57 were found, and missed by 0.13 eV on average (10% of the gap), and by up to 0.67. DD-r²SCAN's missed by 0.13, HISS's by 0.18 and r²SCAN's by 0.28. Differences within a host missed by 0.14 eV, which is 90% of their mean size, though those over 0.2 eV had the right sign in 93% of pairs. The only three in oxides (Ga₂O₃ and ZnO) were all about 0.4 eV too shallow (34 to 71% of their depth). HSE06's gaps of GaN and AlN are 8% too narrow, and the other hybrids' 5 to 16% too wide. Oxides' gaps may be further off.", "relaxation_energies": "Missed. 20 were too large by 0.17 eV on average (53% of the measured mean), as an offset and not a factor, and the other hybrids' were larger still. In GaN about 0.07 eV of that comes from how the measured ones are defined. Changes within a host were good to 28%, and those over 0.1 eV had the right sign in 96% of pairs. Ten phonon energies were 37% too low, largely as they leave out the ions beyond the cell.", "light": "Missed. All 16 energies were too low, by 0.45 eV on average (17%; DD-r²SCAN's missed by 12% and HISS's by 11%) and by up to 1.3 in ZnO, though changes over 0.2 eV within a host all had the right sign. Ten widths in GaN were within 11% on average, but their order was unreliable.", "cross_sections": "Missed badly. 30 of 44 got a value. The 16 that release under three times their relaxation energy were off by a median factor of 10, and by up to 10⁵. The other 14 were off by a median factor of about 6,000, and by up to 10¹⁰ or more, nearly all too low, as were all 7 at attractive centres.", "barriers": "Missed. The cross-sections' own had a value for only 11, which missed by 0.02 eV on average, or as much as their size. Of the 16 classical barriers on the curves, 8 were under 0.1 eV, and the rest were 0.12 to 2.3 eV. So a high barrier or a small cross-section here doesn't show that the real capture is slow."}, "known_error": "A random sample, of 69 levels of 25 defects, was repeated in HSE06 in a cell about twice as large, at one k-point. In gaps over 2 eV the levels moved by 0.3% of the gap on average, the relaxation energies by 1.5% of their mean and the barriers by 5% of theirs. In narrower gaps those were 1.3%, 7% and 27%, the last mostly in a few cases. Cross-sections typically moved under twofold, but at worst by over 10⁵ (in Ge). By the later, fuller set of those repeats, about one in nine distances between the minima, and one in seven Huang–Rhys factors, moved by 10% or more. Searching 26 crossings in all coordinates changed their barriers by about 20% of their mean, and lowered 5 by over 0.1 eV. In a small cell, VASP's HSE06 repeated 172 sums of the two relaxation energies to 0.3% of their mean in the wider gaps, and to 0.5% in the narrower. In one more it ended in another electronic state, and was 55% higher. A barrier that rests on an extended curve is rough. Searching 61 defects again, with three times the random moves, found a lower state at 7 of their 183 stable charges (4%).", "definitions": "Q is the mass-weighted distance along the straight line from the higher charge's minimum (x = 0) to the lower's (x = 1). A charge's relaxation energy is its energy at the other's structure above its own minimum. Its phonon energy is from the cell's curvature along Q about that minimum, and its Huang–Rhys factor counts the phonons in its relaxation. A barrier on the curves is the least classical energy at which the two states meet, with the carrier at its band's edge. Tunnelling or a crossing off the line can make a real activation energy far lower, and a repulsive centre's field adds to it. Marcus's is (released − λ)²/4λ, for the mean relaxation energy λ, where the two are within twofold. A capture is inverted if it releases more than the final charge's relaxation energy. Light's energies are vertical ones, between the level and that band's edge. They're given where they lie in the gap and both charges keep the carrier on the defect, and don't show that it glows. A width is at half height, for a Gaussian. It takes one vibration along the line for all those in the cell, and so is narrower than they would give wherever soft and stiff ones both take part. A cross-section is for direct capture by many phonons alone, into one final structure, and is the coefficient over √(3kT/m), with the density-of-states mass. It leaves out capture through excited or hydrogen-like states, other vibrations, Auger capture and light, so a real one can be far larger. The carrier is taken to be in its band, though many oxides trap holes by themselves. A host's atom between the sites, with an empty site beside it, has sometimes just swung aside by about 1 Å, with its bonds whole. A small v is a vacancy.", "notes_with_values_in_HSE06_unless_they_name_another_method": ["Some of these results are doubtful; see the notes after them."], "band_gap_eV": {"HSE06": 5.59, "DD-r²SCAN": 6.65, "HISS": 6.62, "r²SCAN": 4.91}, "level_above_valence_band_eV": {"HSE06": 0.87, "DD-r²SCAN": 1.4, "HISS": 1.33, "r²SCAN": 0.43}, "distance_between_the_minima_u½Å": {"HSE06": 1.13, "DD-r²SCAN": 1.18, "HISS": 1.24, "r²SCAN": 0.94}, "longest_move_of_an_atom_Å": {"HSE06": 0.11, "DD-r²SCAN": 0.12, "HISS": 0.12, "r²SCAN": 0.09}, "part_of_each_relaxation_energy_from_ions_beyond_the_cell_eV": 0.2, "states": [{"charge": 0, "net_spin_μB": 2, "structure_in_HSE06": "One Be lies 0.43 Å from a 4-fold site of Al, with 3 N at 1.68 to 1.70 Å. One Mg lies on a 4-fold site of Al, with 4 N at 1.99 to 2.21 Å. Those two atoms are 3.25 Å apart.", "relaxation_energy_eV": {"HSE06": 0.66, "DD-r²SCAN": 0.8, "HISS": 0.9, "r²SCAN": 0.41}, "phonon_energy_meV": {"HSE06": 58, "DD-r²SCAN": 60, "HISS": 61, "r²SCAN": 52}, "Huang_Rhys_factor": {"HSE06": 9.8, "DD-r²SCAN": 12.0, "HISS": 13.0, "r²SCAN": 5.7}}, {"charge": -1, "net_spin_μB": 1, "structure_in_HSE06": "One Be lies 0.43 Å from a 4-fold site of Al, with 3 N at 1.65 to 1.74 Å. One Mg lies on a 4-fold site of Al, with 4 N at 2.02 to 2.06 Å. Those two atoms are 3.11 Å apart.", "relaxation_energy_eV": {"HSE06": 0.81, "DD-r²SCAN": 0.92, "HISS": 1.0, "r²SCAN": 0.61}, "phonon_energy_meV": {"HSE06": 67, "DD-r²SCAN": 69, "HISS": 69, "r²SCAN": 66}, "Huang_Rhys_factor": {"HSE06": 11.0, "DD-r²SCAN": 12.0, "HISS": 13.0, "r²SCAN": 8.0}}], "electron_capture": {"reaction": "Be_Al–Mg_Al(0) + e⁻ → Be_Al–Mg_Al(-1)", "centre": "neutral", "energy_released_eV": {"HSE06": 4.72, "DD-r²SCAN": 5.25, "HISS": 5.29, "r²SCAN": 4.47}, "barrier_rests_on_an_extended_curve_in": "HSE06, DD-r²SCAN, HISS and r²SCAN", "barrier_on_the_curves_eV": {"HSE06": "over 2.5", "DD-r²SCAN": "over 2.5", "HISS": "over 2.5", "r²SCAN": "over 2.5"}, "Marcus's_barrier_eV": {"HSE06": "over 2.5", "DD-r²SCAN": "over 2.5", "HISS": "over 2.5", "r²SCAN": "over 2.5"}, "emitted_light_eV": {"HSE06": 3.91, "DD-r²SCAN": 4.33, "HISS": 4.29, "r²SCAN": 3.87}, "its_width_at_0_K_eV": {"HSE06": 0.58, "DD-r²SCAN": 0.62, "HISS": 0.64, "r²SCAN": 0.52}, "absorbed_light_that_frees_the_carrier_eV": {"HSE06": 5.38, "DD-r²SCAN": 6.04, "HISS": 6.19, "r²SCAN": 4.88}, "doubts_on_the_cross_section": "In HSE06 the capture releases over three times its relaxation energy, where one vibration gives far too little, and other routes usually take over.", "direct_multiphonon_cross_section_at_300_K_cm²": {"HSE06": "under 1e-24", "DD-r²SCAN": "under 1e-24", "HISS": "under 1e-24", "r²SCAN": "under 1e-24"}, "in_HSE06": {"coupling_eV_per_u½Å": 0.0005, "coupling_taken_at": "Be_Al–Mg_Al(-1)", "Sommerfeld_factor_at_300_K": 1.0}}, "hole_capture": {"reaction": "Be_Al–Mg_Al(-1) + h⁺ → Be_Al–Mg_Al(0)", "centre": "attractive", "energy_released_eV": {"HSE06": 0.87, "DD-r²SCAN": 1.4, "HISS": 1.33, "r²SCAN": 0.43}, "barrier_rests_on_an_extended_curve_in": "HSE06, DD-r²SCAN and HISS", "barrier_on_the_curves_eV": {"HSE06": 0.03, "HISS": 0.06, "r²SCAN": 0.0}, "Marcus's_barrier_eV": {"HSE06": 0.01, "DD-r²SCAN": 0.09, "HISS": 0.04, "r²SCAN": 0.0}, "emitted_light_eV": {"HSE06": 0.21, "DD-r²SCAN": 0.6, "HISS": 0.43}, "absorbed_light_that_frees_the_carrier_eV": {"HSE06": 1.69, "DD-r²SCAN": 2.32, "HISS": 2.33, "r²SCAN": 1.04}, "doubts_on_the_cross_section": "A value over 2.7e-14 cm² passes what s-wave scattering allows at 300 K, so it only shows that the capture is very fast.", "direct_multiphonon_cross_section_at_300_K_cm²": {"HSE06": 2.3e-14, "DD-r²SCAN": 3.1e-15, "HISS": 1.2e-14, "r²SCAN": 3e-14}, "its_range_among_the_hybrids_in_decades": 0.9, "in_HSE06": {"coupling_eV_per_u½Å": 0.023, "coupling_taken_at": "Be_Al–Mg_Al(0)", "Sommerfeld_factor_at_300_K": 16.0, "coefficient_at_300_K_cm³_per_s": 2.1e-07, "cross_section_cm²": {"150 K": 4.4e-14, "450 K": 1.6e-14}, "its_activation_energy_near_300_K_eV": -0.02}}, "agreement_between_methods": {"the_level_lies": {"in the gap's lower half": "HSE06, DD-r²SCAN, HISS and r²SCAN"}, "the_lower_barrier_on_the_curves_is": {"the hole's": "HSE06, DD-r²SCAN, HISS and r²SCAN"}, "the_electron's_capture_is": {"inverted": "HSE06, DD-r²SCAN, HISS and r²SCAN"}, "the_hole's_capture_is": {"inverted": "HSE06, DD-r²SCAN, HISS and r²SCAN"}, "range_of_λ_among_the_hybrids_as_percent_of_its_mean": 25}, "atoms_in_HSE06": {"orbital_that_takes_the_carrier": "By Löwdin's projections at x = 0.5 and one k-point, which can make like atoms differ, it has 60% on N3 (mostly p) and 6% on N2 (mostly p), and 3% on the half of the atoms that is furthest from the defect.", "bonds_and_near_distances_that_change_most_Å_from_0_to_-1": ["N3–Mg1 2.210 → 2.027", "N3–Al1 1.947 → 1.862", "N3–Al2 1.926 → 1.841", "N1–Be1 1.679 → 1.743", "N3–Be1 1.701 → 1.655", "N5–Mg1 1.999 → 2.042"], "columns": "atom | place at x = 0, in Å from the defect's middle | move to x = 1, in Å | moments at x = 0 and 1, in μB | Bader charges likewise", "nearest_atoms": ["Be1 | -0.82 1.39 -0.21 | 0.10 -0.02 -0.01 | 0.04 0.01 | 1.71 1.72", "Mg1 | 0.82 -1.39 0.21 | -0.02 0.08 -0.02 | 0.04 0.00 | 1.68 1.69", "N1 | -2.22 0.48 -0.38 | 0.01 0.01 0.00 | 0.03 0.02 | -2.47 -2.48", "N2 | -0.74 3.07 -0.39 | -0.01 0.02 0.01 | 0.07 0.02 | -2.44 -2.48", "N3 | 0.73 0.72 -0.44 | 0.02 -0.10 0.04 | 0.65 0.03 | -1.86 -2.46", "N4 | -0.83 -2.30 -0.43 | -0.01 -0.02 0.01 | 0.02 0.00 | -2.45 -2.46", "N5 | 2.48 -2.30 -0.42 | -0.01 -0.01 0.01 | 0.01 0.00 | -2.46 -2.46", "N6 | 0.83 -1.34 2.23 | 0.00 -0.02 0.02 | 0.02 0.00 | -2.45 -2.47", "Al1 | 0.81 0.46 -2.37 | 0.01 0.00 0.11 | 0.02 0.00 | 2.48 2.48", "Al2 | 2.41 1.36 0.24 | -0.08 -0.01 -0.05 | 0.03 0.00 | 2.48 2.48", "N7 | 2.38 3.13 -0.39 | 0.01 0.03 0.01 | 0.04 0.00 | -2.45 -2.49"]}, "curves_in_HSE06": {"columns": "x | Q in u½Å | the cell's energy in eV above its own minimum, of Be_Al–Mg_Al(0) | of Be_Al–Mg_Al(-1). Brackets mark a point that the curve leaves out, as one charge's electrons are changing their state there or before it, and a dash one that wasn't obtained.", "points": ["-2.33 | -2.62 | 2.567 | –", "-1.68 | -1.89 | 1.387 | –", "-1.09 | -1.23 | 0.595 | –", "-0.53 | -0.60 | 0.142 | (1.277)", "0.00 | 0.00 | 0.000 | 0.614", "0.25 | 0.28 | 0.031 | 0.355", "0.50 | 0.56 | 0.124 | 0.162", "0.75 | 0.84 | 0.272 | 0.042", "1.00 | 1.13 | 0.461 | 0.000", "1.46 | 1.65 | (0.749) | 0.151", "1.91 | 2.15 | – | 0.617", "2.35 | 2.65 | – | 1.419", "2.80 | 3.15 | – | 2.625"]}, "host_crystal": {"primitive_cell_Å": ["3.1071 0.0000 0.0000", "-1.5536 2.6908 0.0000", "0.0000 0.0000 4.9789"], "supercell_matrix": [[-4, 0, 0], [1, -2, 2], [2, 5, 0]], "nearest_image_Å": 12.4, "means_over_directions_in_r²SCAN": {"optical_permittivity": 4.24, "static_permittivity": 8.23, "mean_longitudinal_optical_phonon_meV": 113}, "masses_of_one_band_and_valley_in_HSE06": {"electron": {"density_of_states": 0.3, "harmonic_mean": 0.3}, "hole": {"density_of_states": 1.6, "harmonic_mean": 0.64}}}, "notes_on_the_results": {"notes_with_values_in_HSE06_unless_they_name_another_method": ["This Be_Al–Mg_Al(-1) lies 0.12 eV above the lowest that was found at that charge, and so is metastable. The level between the two charges' lowest states is at 0.76 eV from the valence band's edge."]}, "run_times": ["HSE06 relaxation and search for lower electronic states in our DFT code, 4 runs (160 atoms): 22 to 31 s each on one H100.", "HSE06 in our DFT code: both charges' relaxations, the points of both curves, and the searches for lower electronic states (160 atoms): 133 s on one H100.", "HSE06 relaxation of the perfect supercell, and band edges in the primitive cell, in our DFT code (160 atoms): 16 s on one H200.", "HSE06 electron–phonon couplings with the band edges in our DFT code (160 atoms): 103 s on one H100.", "DD-r²SCAN in our DFT code: both charges' relaxations, the points of both curves, and the searches for lower electronic states (160 atoms): 227 s on one H100.", "DD-r²SCAN relaxation of the perfect supercell, and band edges in the primitive cell, in our DFT code (160 atoms): 17 s on one H200.", "HISS in our DFT code: both charges' relaxations, the points of both curves, and the searches for lower electronic states (160 atoms): 188 s on one H100.", "HISS relaxation of the perfect supercell, and band edges in the primitive cell, in our DFT code (160 atoms): 34 s on one H200.", "r²SCAN in our DFT code: both charges' relaxations, the points of both curves, and the searches for lower electronic states (160 atoms): 503 s on 32 vCPUs (Intel Xeon 6975P-C).", "r²SCAN relaxation of the perfect supercell, and band edges in the primitive cell, in our DFT code (160 atoms): 12 s on one H200."]}